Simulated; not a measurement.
{"title": "Ge (second layer) + Si (top layer) → Ge (top layer) + Si (second layer), on Cl-covered Si(001)-2×1, strained by −1.5% in its plane", "sort": "direct exchange between the top two layers", "process": "epitaxy on Si from the vapour, or its doping, pretreatment or contamination", "equation": "Ge (second layer) + Si (top layer) → Ge (top layer) + Si (second layer)", "surface": "Cl-covered Si(001)-2×1, strained by −1.5% in its plane: rows of dimers, eight to a cell. Each dangling bond bears Cl.", "series": [{"series": "direct exchange between the top two layers, as the cover changes (dopant: Ge; crystal: Si; face: (001)-2×1; strain: strained by −1.5% in its plane)", "what_changes": "the cover", "here": "Cl"}, {"series": "direct exchange between the top two layers, as the strain changes (dopant: Ge; crystal: Si; face: (001)-2×1; cover: Cl)", "what_changes": "the strain", "here": "strained by −1.5% in its plane"}, {"series": "direct exchange between the top two layers, as the dopant changes (crystal: Si; face: (001)-2×1; cover: Cl; strain: strained by −1.5% in its plane)", "what_changes": "the dopant", "here": "Ge"}], "method": {"slab": "The slab has 7 atomic layers, and was built, before its strain, at the bulk's r²SCAN+rVV10 lattice constants. Its lowest two layers are held, as is the underside's ending of H. The top's reconstruction and cover were chosen, and weren't tested against others. For this record DFT relaxed all but the 64 held atoms of the slab's 160 (GeSi₁₁₁H₃₂Cl₁₆), in a periodic cell of 15.14 by 15.14 Å at 90° (2.29 nm²) that is 25 Å high.", "dft": "Plane-wave PAW DFT in our DFT code, with a cutoff of 510 eV (around which the plane waves fade out), the single k-point (0.25, 0.25), Gaussian smearing of 0.02 eV and a dipole correction. Structures were converged on r²SCAN+rVV10's own forces, to 0.03 eV/Å unless a doubt says otherwise, by our optimiser, in which a learned potential only chooses the next point. Each energy is then a single point with a search for lower electronic states, magnetic ones included. The values in HSE06-D3(BJ), rev-vdW-DF2 and RPBE are such single points on r²SCAN+rVV10's structures, and not those methods' own minima or saddles. RPBE has no dispersion term, so can put a state that dispersion binds, as it does a large adsorbed molecule, far too high.", "search": "Paths were searched with the potential PET-MAD (PET-MAD-S 1.6, learned from r²SCAN without spin), with D3(BJ) added. It relaxed 32 chains of images to 2 given ends, and found 32 paths, repeats included. 4 of the lowest paths were then tried in DFT. The record gives one that runs downhill from the gas if there is one, and otherwise the lowest, preferring those without side reactions. Each saddle has a negative curvature in DFT, and was followed down on both sides. A lower path, or another reaction altogether, may exist.", "zero_point_terms": "They are harmonic, from the vibrations of 8 atoms at and around the reacting bonds, with all the others held. Each is for r²SCAN+rVV10's own states, and needn't suit a method whose value is between others.", "warnings": "The optimiser's points go through the program's interface for dynamics, which can warn of a trajectory's energy whenever the search jumps to an unrelated structure. A real change of electronic state at a given structure shows against its single point, and is then listed as a doubt."}, "known_errors": ["This sort of step hasn't been checked against measurements. Where 17 of our saddles' energies from the gas were set against experiments, mostly for small molecules on silicon and metals, r²SCAN+rVV10 was off by 0.38 eV on average (70% of their mean size), and too low in 16. On the same structures the error was 0.30 eV (55%) in rev-vdW-DF2, 0.28 eV (51%) in RPBE.", "In 94 random steps of this kind, a second search with two to four times the tries found a path more than 0.1 eV lower, or one with no barrier, in 6, where barriers averaged 1.0 eV. Six slower ones hadn't ended, and neither search can find a mechanism that wasn't among its routes.", "On our structures, mostly of non-metals, VASP's single points repeated 133 of r²SCAN+rVV10's barriers to 0.008 eV on average (1% of their mean size), and 159 reaction energies to 0.012 eV (1%). A finer k-mesh moved such values by under 0.01 eV on average (under 1%), and by 0.17 eV at most.", "Energies are electronic ones, extrapolated to no smearing, with no zero-point, thermal or entropy terms and no spin–orbit coupling. They hold for this slab and coverage, and the slab's size wasn't varied for this case."], "reacting_bonds": {"site_and_mechanism": "the two bonded atoms swap places directly, with no adatom or vacancy to help"}, "outcome": "Three saddles were found on the path.", "values": [{"quantity": "barrier", "definition": "The energy of saddle 2 less that of the surface before the step. It's the path's largest rise from a minimum to a later saddle.", "eV": {"r²SCAN+rVV10": 3.54, "HSE06-D3(BJ)": 3.68, "rev-vdW-DF2": 3.17, "RPBE": 3.21}, "agreement": "The slab's 3 methods with dispersion span 0.51 eV, or 14% of r²SCAN+rVV10's value.", "zero_point_term_to_add_eV": {"r²SCAN+rVV10": -0.05}}, {"quantity": "reverse barrier", "definition": "The energy of saddle 2 less that of the path's end. It's the largest such rise on the way back from the path's end.", "eV": {"r²SCAN+rVV10": 3.2, "HSE06-D3(BJ)": 3.35, "rev-vdW-DF2": 2.86, "RPBE": 2.93}, "agreement": "The slab's 3 methods with dispersion span 0.49 eV, or 15% of r²SCAN+rVV10's value.", "zero_point_term_to_add_eV": {"r²SCAN+rVV10": -0.04}}, {"quantity": "reaction energy", "definition": "The energy of the path's end less that of the surface before the step. It's negative where the step releases energy. The product is the minimum in which this path ends, and may not be the lowest.", "eV": {"r²SCAN+rVV10": 0.35, "HSE06-D3(BJ)": 0.33, "rev-vdW-DF2": 0.31, "RPBE": 0.28}, "agreement": "The slab's 3 methods with dispersion agree on the sign, and span 0.04 eV, or 11% of r²SCAN+rVV10's value. RPBE, without dispersion, has the same sign as r²SCAN+rVV10.", "zero_point_term_to_add_eV": {"r²SCAN+rVV10": 0.0}}], "rate_constants": {"about": "log₁₀ of rates in s⁻¹ over one saddle at one site, by harmonic transition-state theory. Each takes its method's energies, and r²SCAN+rVV10's quantum vibrations of the atoms that the zero-point terms cover, with those under 50 cm⁻¹ raised to that. The spread is that of the methods with dispersion. It isn't the whole error, since tunnelling, other paths, anharmonic motion and the other atoms' entropy are left out. None is given where a barrier is too low for the theory, or from a molecule that the method binds by under 3kT. They haven't been checked against measurements, and aren't rates of growth or etching.", "tables": [{"of": "From the surface before the step over saddle 2.", "rates": [{"celsius": 400, "log10_per_second": {"r²SCAN+rVV10": -12.9, "HSE06-D3(BJ)": -13.9, "rev-vdW-DF2": -10.0, "RPBE": -10.4}, "spread_in_decades": 3.9}, {"celsius": 600, "log10_per_second": {"r²SCAN+rVV10": -6.8, "HSE06-D3(BJ)": -7.6, "rev-vdW-DF2": -4.6, "RPBE": -4.9}, "spread_in_decades": 3.0}, {"celsius": 800, "log10_per_second": {"r²SCAN+rVV10": -3.0, "HSE06-D3(BJ)": -3.6, "rev-vdW-DF2": -1.2, "RPBE": -1.4}, "spread_in_decades": 2.4}, {"celsius": 1000, "log10_per_second": {"r²SCAN+rVV10": -0.4, "HSE06-D3(BJ)": -0.9, "rev-vdW-DF2": 1.1, "RPBE": 0.9}, "spread_in_decades": 2.0}]}, {"of": "Backwards from the path's end over saddle 2.", "rates": [{"celsius": 400, "log10_per_second": {"r²SCAN+rVV10": -10.4, "HSE06-D3(BJ)": -11.5, "rev-vdW-DF2": -7.8, "RPBE": -8.4}, "spread_in_decades": 3.7}, {"celsius": 600, "log10_per_second": {"r²SCAN+rVV10": -4.9, "HSE06-D3(BJ)": -5.8, "rev-vdW-DF2": -3.0, "RPBE": -3.4}, "spread_in_decades": 2.8}, {"celsius": 800, "log10_per_second": {"r²SCAN+rVV10": -1.5, "HSE06-D3(BJ)": -2.2, "rev-vdW-DF2": 0.1, "RPBE": -0.2}, "spread_in_decades": 2.3}, {"celsius": 1000, "log10_per_second": {"r²SCAN+rVV10": 0.9, "HSE06-D3(BJ)": 0.3, "rev-vdW-DF2": 2.2, "RPBE": 1.9}, "spread_in_decades": 1.9}]}]}, "notes": ["HSE06-D3(BJ)'s values are less sure, since the program warned of saddle 3 (dispersion reference change)."], "states": {"about": "All of these are r²SCAN+rVV10's, unless a key names another method. An atom's number is its place in the cell, and a bonded neighbour is any atom within about 1.3 times the sum of the covalent radii, which at a saddle can be a mere contact. Energies count from the surface before the step, with any arriving gas far away. An imaginary wavenumber is from DFT's curvature along a direction that the optimiser's model gave, so its size is a lower limit. Bader's charges are left out where their basins were doubtful, and on a slab with covalent bonds between like atoms, where their signs can mislead. Löwdin's are on another scale, and are too positive by the electrons that their orbitals miss, as their mean shows. A slab's gap and edges are those of the whole thin slab at its k-points, surface states and underside included, so they aren't the material's own. Those points omit Γ, so they can overstate even the slab's gap, and serve only to compare states. The dipole is the whole cell's, and is positive where its positive end is on top.", "in_order": [{"state": "the surface before the step", "is": "a minimum", "energy_eV": 0.0, "bonded_neighbours_Å": {"Si11": "Cl159 2.06, Si27 2.34, Si12 2.41, Ge23 2.37", "Ge23": "Si11 2.37, Si7 2.37, Si38 2.38, Si39 2.39"}, "loewdin_charges_e": {"Si11": 0.4, "Ge23": -0.12, "mean of all atoms": 0.04}, "gap_eV": {"r²SCAN+rVV10": 1.74, "HSE06-D3(BJ)": 2.22}, "band_edges_from_the_vacuum_eV": {"r²SCAN+rVV10": {"highest_filled": -6.26, "lowest_empty": -4.52}, "HSE06-D3(BJ)": {"highest_filled": -6.61, "lowest_empty": -4.39}}, "dipole_e_Å": -1.12}, {"state": "the path's start", "is": "a minimum", "energy_eV": 0.0}, {"state": "saddle 1", "is": "a saddle", "energy_eV": 2.94, "imaginary_wavenumber_per_cm": 280, "bonded_neighbours_Å": {"Si11": "Cl159 2.02, Ge23 2.24, Si12 2.39, Si7 2.68", "Ge23": "Si11 2.24, Si38 2.34, Si39 2.38, Si7 2.88"}, "loewdin_charges_e": {"Si11": 0.51, "Ge23": 0.03, "mean of all atoms": 0.04}, "gap_eV": {"r²SCAN+rVV10": 0.56, "HSE06-D3(BJ)": 0.91}, "dipole_e_Å": -1.08, "other_bonds_since_the_reactants": "Si7–Si11 formed, and Si11–Si27 parted"}, {"state": "intermediate 1", "is": "a minimum", "energy_eV": 1.76, "other_bonds_since_the_reactants": "Si7–Si11 and Ge23–Si27 formed, and Si7–Ge23 and Si11–Si27 parted"}, {"state": "saddle 2", "is": "a saddle", "energy_eV": 3.54, "imaginary_wavenumber_per_cm": 201, "bonded_neighbours_Å": {"Si11": "Ge23 2.22, Si7 2.34, Si12 2.38, Si39 2.60, Cl159 2.47", "Ge23": "Si11 2.22, Si27 2.41, Si38 2.46, Cl159 2.59"}, "loewdin_charges_e": {"Si11": 0.24, "Ge23": 0.2, "mean of all atoms": 0.04}, "gap_eV": {"r²SCAN+rVV10": 1.01, "HSE06-D3(BJ)": 1.4}, "dipole_e_Å": -1.15, "other_bonds_since_the_reactants": "Si7–Si11, Si11–Si39, Ge23–Si27 and Ge23–Cl159 formed, and Si7–Ge23, Si11–Si27 and Ge23–Si39 parted"}, {"state": "intermediate 2", "is": "a minimum", "energy_eV": 2.65, "other_bonds_since_the_reactants": "Si7–Si11, Si11–Si39, Ge23–Si27 and Ge23–Cl159 formed, and Si7–Ge23, Si11–Si27, Si11–Cl159 and Ge23–Si39 parted"}, {"state": "saddle 3", "is": "a saddle", "energy_eV": 3.48, "imaginary_wavenumber_per_cm": 82, "bonded_neighbours_Å": {"Si11": "Si39 2.32, Si7 2.37, Si12 2.48, Ge23 2.54", "Ge23": "Cl159 2.22, Si27 2.47, Si11 2.54, Si38 2.75"}, "loewdin_charges_e": {"Si11": 0.04, "Ge23": 0.12, "mean of all atoms": 0.04}, "gap_eV": {"r²SCAN+rVV10": 0.63, "HSE06-D3(BJ)": 0.96}, "dipole_e_Å": -1.21, "other_bonds_since_the_reactants": "Si7–Si11, Si11–Si39, Ge23–Si27 and Ge23–Cl159 formed, and Si7–Ge23, Si11–Si27, Si11–Cl159 and Ge23–Si39 parted"}, {"state": "the path's end", "is": "a minimum", "energy_eV": 0.35, "bonded_neighbours_Å": {"Si11": "Si7 2.33, Si39 2.34, Si38 2.35, Ge23 2.38", "Ge23": "Cl159 2.16, Si11 2.38, Si27 2.38, Si12 2.45"}, "loewdin_charges_e": {"Si11": 0.02, "Ge23": 0.25, "mean of all atoms": 0.04}, "gap_eV": {"r²SCAN+rVV10": 1.73, "HSE06-D3(BJ)": 2.21}, "dipole_e_Å": -1.18, "other_bonds_since_the_reactants": "Si7–Si11, Si11–Si38, Si11–Si39, Si12–Ge23, Ge23–Si27 and Ge23–Cl159 formed, and Si7–Ge23, Si11–Si12, Si11–Si27, Si11–Cl159, Ge23–Si38 and Ge23–Si39 parted"}]}, "structures": {"about": "Positions in Å of the reacting groups and the atoms that hold them, with the vacuum along +z. The slab is periodic in its plane, so two bonded atoms may be printed a cell apart. The minima and saddles are r²SCAN+rVV10's.", "the path's start": "Si7 8.28 3.75 15.12; Si11 8.28 7.60 15.12; Si12 10.68 7.58 15.09; Ge23 7.63 5.68 13.89; Si27 7.66 9.47 13.86; Si38 5.65 5.68 12.56; Si39 9.47 5.68 12.37; Cl159 7.59 7.60 17.05", "saddle 1": "Si7 8.54 3.92 15.38; Si11 8.56 6.59 15.52; Si12 10.79 7.38 15.16; Ge23 7.56 5.97 13.62; Si27 7.59 9.29 13.96; Si38 5.54 5.71 12.46; Si39 9.54 5.66 12.35; Cl159 7.62 7.09 17.25", "saddle 2": "Si7 8.69 3.72 15.40; Si11 8.76 6.03 15.01; Si12 10.82 7.21 15.14; Ge23 7.03 7.13 14.17; Si27 7.45 9.46 13.70; Si38 5.63 5.89 12.57; Si39 9.47 5.61 12.54; Cl159 7.26 6.96 16.74", "saddle 3": "Si7 8.48 3.90 15.17; Si11 8.37 6.08 14.23; Si12 10.44 7.24 14.94; Ge23 6.36 7.52 14.82; Si27 7.51 9.45 13.80; Si38 5.69 5.85 12.73; Si39 9.59 5.64 12.31; Cl159 7.07 7.16 16.89", "the path's end": "Si7 8.26 3.77 15.09; Si11 7.65 5.64 13.85; Si12 10.72 7.57 15.10; Ge23 8.28 7.57 15.09; Si27 7.64 9.50 13.85; Si38 5.67 5.68 12.57; Si39 9.46 5.68 12.37; Cl159 7.53 7.57 17.12"}, "run_times": ["r²SCAN+rVV10 relaxation in our DFT code, with the learned potential PET-MAD choosing the steps, 4 runs (160 atoms): 69 to 89 s each on 16 vCPUs (AMD EPYC).", "r²SCAN+rVV10 single point in our DFT code, with a search for lower electronic states, 11 runs (160 atoms): 119 to 331 s each on 16 vCPUs (AMD EPYC, Intel Xeon).", "search for the step's paths with the learned potential PET-MAD and D3(BJ) (160 atoms): 4,215 s on 16 vCPUs (Intel Xeon).", "r²SCAN+rVV10 search for saddles and their ends in our DFT code, with the learned potential PET-MAD choosing the steps (160 atoms): 2,386 s on 16 vCPUs (AMD EPYC).", "rev-vdW-DF2 single point in our DFT code, with a search for lower electronic states (160 atoms): 106 s on 16 vCPUs (AMD EPYC).", "RPBE single point in our DFT code, with a search for lower electronic states (160 atoms): 78 s on 16 vCPUs (AMD EPYC).", "HSE06-D3(BJ) single point in our DFT code, with a search for lower electronic states (160 atoms): 29 s on one H200.", "rev-vdW-DF2 single points on 4 structures in our DFT code, with a search for lower electronic states (160 atoms): 509 s on 16 vCPUs (AMD EPYC).", "RPBE single points on 4 structures in our DFT code, with a search for lower electronic states (160 atoms): 239 s on 16 vCPUs (AMD EPYC).", "HSE06-D3(BJ) single points on 4 structures in our DFT code, with a search for lower electronic states (160 atoms): 95 s on one H200.", "r²SCAN+rVV10 force constants by finite differences in our DFT code, 5 runs (160 atoms): 568 to 906 s each on 16 vCPUs (AMD EPYC)."]}